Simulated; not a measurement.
{"formula": "Li2MgBr4", "space_group": "Cmmm", "property": "point defect", "of": {"defect": "interstitial Br"}, "method": {"name": "HSE06 supercell at one k-point, with the atoms held where r²SCAN left them after a search in PBEsol, and corrected for its size", "program": "VASP 6.6.1, with our DFT code for the band gap and the permittivities, and pydefect 0.10.1 for the correction"}, "notes": ["Charges from +3 to −1 were calculated, in a supercell of 56 atoms whose images lie 11.0 Å apart. There, at one mean-value k-point, away from Γ, VASP relaxed 16 defect structures with PBEsol, and then, with r²SCAN, the best at each charge that the defect held. A relaxation stops, often at its first step in the second functional, once it is predicted to gain under 4 meV more in the first or 8 meV in the second, and that gain is counted. One that runs out of steps may have up to 50 meV left. The size correction (after Kumagai and Oba) uses a static permittivity of 9.3 to 10.4 by axis.", "Each charge's spin was chosen at a k-point that splits degenerate levels, and in PBEsol unless another came close there, so a higher one may be the true one. Only its likeliest places were calculated, so a lower one may have been missed. Only the nearest neighbours are listed, so longer bonds may be left out.", "The remaining notes are on the crystal's structure and ground state.", "The gap of a halide in r²SCAN is typically 25 to 35% too narrow, by our tests."], "caution": "Some of these results are doubtful; see the notes after them.", "structure": {"cell": {"a": 7.791, "b": 11.025, "c": 3.864}, "sites": [["Li", "4e", 0.25, 0.25, 0], ["Mg", "2c", 0.5, 0, 0.5], ["Br", "4g", 0.2615, 0, 0], ["Br", "4j", 0, 0.2579, 0.5]], "relaxed_in": "r²SCAN", "starting_structure": "a calculated one from the Materials Project"}, "values": {"host_band_gap_eV": 5.8, "stable_charges": [1, 0, -1], "transition_levels": [{"charges": "+1/0", "above_valence_band_eV": 2.27, "below_conduction_band_eV": 3.53}, {"charges": "0/-1", "above_valence_band_eV": 2.9, "below_conduction_band_eV": 2.9}]}, "ground_state": {"method": "r²SCAN", "program": "our DFT code", "energy_above_hull_meV_per_atom": 2, "magnetic_order": "none"}, "notes_on_the_results": {"notes": ["VASP then ran HSE06 on four of the defect's structures and on the perfect cell, with the atoms held. Those are the states that were stable in r²SCAN or might become so, and the hybrid hasn't tested any other charge. The valence-band top is the perfect cell's highest level, moved by r²SCAN's step from its k-point to the true top, and the gap of 5.8 eV is HSE06's by our DFT code.", "As the Fermi level rises through the gap, the defect's charge goes from +1 to 0, then −1. (+1/0) lies 2.27 eV above the valence-band top and 3.53 eV below the conduction-band bottom. (0/−1) lies 2.90 eV above the valence-band top and 2.90 eV below the conduction-band bottom.", "Counting from the valence-band top, the study from r²SCAN's energies, in the same gap, has (+1/0) at 2.33 eV; (0/−1) at 3.05 eV.", "At a charge of −1, it has 2 Li at 2.44 Å and 2 Mg at 2.64 Å, and 2 Br atoms have moved 1.0 Å away from it. At a charge of 0, with one unpaired electron and 85% of the atoms' spin on two Br, it has 2 Li at 2.55 Å and 3 Br at 2.66 to 3.09 Å, and one Br atom has moved 1.0 Å away from it. At a charge of +1, it has 2 Br at 2.48 Å.", "HSE06 often makes so wide a gap too narrow, by a few tenths of an eV or, in the widest, by over 2 eV, so levels may lie further from one edge or both than is given, and one just inside the true gap may be missed.", "The remaining notes are on the crystal's structure and ground state.", "Learned potentials relaxed some other structures of this formula and put them higher, and DFT didn't calculate them, so one may still be lower."], "on_the_method": {"known_error": "This sort of defect wasn't checked systematically, but donors' levels deeper than 0.1 eV were 0.3 eV from measured ones on average, and anion vacancies' 0.5 eV."}}, "run_times": {"this_property": ["Our DFT code, r²SCAN single point (7 atoms, 54 k-points): 5 s on 4 vCPUs (Intel Xeon).", "Our DFT code, HSE06 single point with band energies (7 atoms, 45 k-points, bands at 1 k-point): 10 s on 16 vCPUs (Intel Xeon).", "Our DFT code, r²SCAN single point with band energies (7 atoms, 128 k-points, bands at 4 k-points): 6 s on 4 vCPUs (Intel Xeon).", "Our DFT code, r²SCAN DFPT Γ-point phonons, permittivity and Born charges with their ground state (7 atoms, 54 k-points, further k-points of its own for the field's response): 15 s on 16 vCPUs (AMD EPYC).", "pydefect, finite-size charge corrections, 21 runs: 2 to 3 s each on 4 vCPUs, summing to 46 s.", "Its runs, timed or not, include those on the perfect crystal, and the semilocal search for the defect's structures."]}}